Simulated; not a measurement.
{"formula": "V2C", "space_group": "Pbcn", "property": "relaxed structure and ground state", "method": {"name": "PBE+D3", "program": "dft", "in_general": "The crystal is relaxed with density functional theory in a plane-wave PAW code, using PBE+D3, with spin. That is PBE, a GGA functional, with the D3(BJ) correction for dispersion forces. DFT starts from a learned potential's guess (PET-MAD or PET-OMat) where that lies near the starting structure, and from the starting structure too where the guess goes far. A few collinear magnetic orders are tried wherever a moment survives, and the relaxation keeps the starting symmetry unless such an order lowers it. All this is at 0 K, for perfectly ordered crystals, without zero-point energy, spin–orbit coupling or a Hubbard U."}, "values": {"volume_Å3_per_atom": 10.58, "density_g_per_cm3": 5.96, "formation_energy_eV_per_atom": -0.496, "band_gap_eV": 0.0, "magnetic_order": "none"}, "structure": {"cell": {"a": 4.494, "b": 5.679, "c": 4.974}, "sites": [["V", "8d", 0.2437, 0.1178, 0.0763], ["C", "4c", 0, 0.3738, 0.25]], "relaxed_in": "PBE+D3", "starting_structure": "a measured one from the Crystallography Open Database", "before_relaxation": {"space_group": "Pbcn", "cell": {"a": 4.567, "b": 5.744, "c": 5.026}, "sites": [["V", "8d", 0.247, 0.132, 0.079], ["C", "4c", 0, 0.38, 0.25]]}}, "measured": ["Measured at an unlisted temperature: a = 4.567 Å, b = 5.744 Å and c = 5.026 Å (Dopovidi Akademii Nauk Ukrains'koi RSR, Seriya A: Fiziko-Matematichni Ta Tekhnichni Nauki 41, 387, 1979; COD 1533881). The relaxed volume is 3.7% smaller. In the measured cell, the relaxed fractional coordinates put every atom within 0.09 Å of its measured place."], "notes_on_the_results": {"notes": ["Relaxed V₂C: space group Pbcn, 12 atoms in the primitive cell, 10.58 Å³ per atom, 5.96 g/cm³", "Neighbours: V has 3 C (1 at 1.99, 1 at 2.00 and 1 at 2.02 Å) and 12 V at 2.68 to 2.91 Å. C has 6 V (2 at 1.99, 2 at 2.00 and 2 at 2.02 Å) [CV₆ octahedron].", "Formation energy: −0.496 eV per atom, from bcc V (space group Im-3m) and graphite (space group P6_3/mmc).", "Magnetism: no moments. No lower state came from starting with parallel or opposed spins.", "Band gap (PBE+D3): none, so it is a metal. The density of states at the Fermi level, averaged over about 0.1 eV, is 0.51 per eV per atom."]}, "run_times": {"this_calculation": ["PBE+D3 single point, 10 runs (12 atoms): from 6 s (252 k-points, light settings) to 34 s (252 k-points, spin-polarised, light settings) on 4 vCPUs (AMD EPYC), summing to 2.3 min.", "PBE+D3 relaxation (12 atoms, 300 k-points, 6 steps): 6 s on 16 vCPUs (AMD EPYC).", "PBE+D3 single point with band energies (12 atoms, 360 k-points, bands at 305 k-points): 7 s on 16 vCPUs (AMD EPYC).", "s-dftd3, D3 dispersion energies at several volumes (12 atoms): 2 s on 4 vCPUs (AMD EPYC).", "Together these used 13 vCPU-minutes."]}}